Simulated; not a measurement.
{"formula": "Ba2FeN2", "space_group": "C2/m", "property": "magnetic ground state among collinear orders", "method": {"name": "r²SCAN", "program": "dft", "known_error": "On insulators without a U in our tests, it told rightly whether a magnet has a net moment or is an antiferromagnet in 124 of 135, missed measured ordered moments by 0.4 μB on average, and gave an order to 9 of 22 that really have none. Its competing phases and elements may have used any of our builds. Put on one zero, their energies agreed within 0.13 meV per atom in nine of ten, but about one magnetic run in fifty ended in another state."}, "notes": ["The moments are spins alone, and a site's is that within a sphere whose radius is about 0.4 of its atom's shortest bond.", "A label such as N1 counts that element's sites, in the structure's order.", "r²SCAN puts the magnetic metals Cr, Fe and Co too low in energy beside many of their compounds, so this crystal's energy above the hull may be too high."], "caution": "Some of these results are doubtful; see the notes after them.", "structure": {"cell": {"a": 11.953, "b": 5.692, "c": 7.747, "beta": 126.61}, "sites": [["Ba", "4i", 0.0596, 0, 0.2939], ["Ba", "4i", 0.3147, 0, 0.9107], ["Fe", "4i", 0.3755, 0, 0.3698], ["N", "4i", 0.1929, 0, 0.1187], ["N", "4i", 0.4824, 0, 0.6699]], "relaxed_in": "r²SCAN", "starting_structure": "a calculated one from the Alexandria database"}, "values": {"magnetic_order": "antiferromagnetic", "kind_of_order_is_decided_in_this_method": true, "net_moment_μB_per_formula_unit": 0.0, "site_moments_μB": {"Fe": [2.46, -2.46], "N1": [0.09, -0.09]}, "list_of_orders": [{"order": "the ground state's order (spins opposed in all of the Fe–Fe pairs at 2.40 Å, all at 5.33 Å and all at 5.42 Å)", "energy_meV_per_magnetic_atom": -361}, {"order": "spins opposed in all of the Fe–Fe pairs at 2.40 Å, none at 5.33 Å and none at 5.42 Å", "energy_meV_per_magnetic_atom": -360}, {"order": "spins opposed in all of the Fe–Fe pairs at 2.40 Å, half at 5.33 Å and half at 5.42 Å", "energy_meV_per_magnetic_atom": -354}, {"order": "spins opposed in all of the Fe–Fe pairs at 2.40 Å, none at 5.33 Å and all at 5.42 Å", "energy_meV_per_magnetic_atom": -350}, {"order": "parallel spins", "energy_meV_per_magnetic_atom": 0}]}, "ground_state": {"method": "r²SCAN", "program": "dft", "energy_above_hull_meV_per_atom": 43}, "notes_on_the_results": {"notes": ["By their coarse meshes of k-points, the list's energies can be several meV off.", "Spins are opposed in all of the Fe–Fe pairs at 2.40 Å. The spins form alternating (100) layers, 2.4 Å apart.", "This is the lowest state found from 26 collinear starts. The list's distances and energies, per Fe, are from rougher runs with fewer k-points, on one structure close to the final one. With the two compared states relaxed and with the full k-points, this state lies 310 meV per Fe below parallel spins. The list leaves out further states, from −349 up.", "Calculated moments can open a gap as narrow as this crystal's in one that is really a metal, as r²SCAN's do in TaSe₂, though a real gap may also be wider."]}}